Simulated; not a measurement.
{"formula": "Cu2CdGeTe3S", "space_group": "Cm", "property": "point defect", "of": {"defect": "S vacancy"}, "method": {"name": "r²SCAN+rVV10 supercell at one k-point, searched from several starting structures in PBEsol, corrected for its size, and set against HSE06's band edges", "program": "VASP 6.6.1, with our DFT code for the band edges and the permittivity, and pydefect 0.10.1 for the correction", "known_error": "Seven anion vacancies' levels were 0.6 eV from measured ones on average; formation energies were 0.5 eV off for Schottky and Frenkel pairs, nearly all in halides, and a like calculation of neutral oxygen vacancies was 0.8 eV off."}, "notes": ["The remaining notes are on the crystal's structure and ground state.", "The ground state's two gaps alone don't show whether spin–orbit coupling has inverted the bands.", "r²SCAN+rVV10 puts Cu's and Ag's filled d levels too high, so such a compound's gap is typically 0.6 to 1.1 eV too narrow, and can close."], "caution": "Some of these results are doubtful; see the notes after them.", "values": {"host_band_gap_eV": 0.76, "stable_charges": [0], "further_charges_may_be_stable": true, "transition_levels": [], "formation_energy_with_fermi_level_at_valence_band_top_eV": {"0": 1.56}, "formation_energy_with_fermi_level_in_mid_gap_eV": 1.56, "growth_for_these_energies": {"favours_the_defect": "most", "chemical_potentials_from_elements_at_0_K_eV": {"S": -0.77}, "in_equilibrium_with": ["the phases into which the crystal would decompose, in its place", "elemental Ge", "solid GeTe from Alexandria", "solid Cu₅Ge₂S₇ (structure by analogy)", "solid Cu₃GeTe₄ (structure by analogy)"]}, "opposite_growth": {"chemical_potentials_from_elements_at_0_K_eV": {"S": -0.63}, "in_equilibrium_with": ["the phases into which the crystal would decompose, in its place", "elemental Te", "solid GeTe from Alexandria", "solid Cu₅Ge₂S₇ (structure by analogy)", "solid Cu₃GeTe₄ (structure by analogy)"], "adds_to_formation_energy_eV": 0.14}}, "structure": {"cell": {"a": 8.445, "b": 8.477, "c": 7.086, "beta": 125.56}, "sites": [["Cu", "4b", 0, 0.2242, 0], ["Cd", "2a", 0.4713, 0, 0.4572], ["Ge", "2a", 0.0076, 0, 0.4664], ["Te", "2a", 0.6253, 0, 0.1921], ["Te", "4b", 0.1309, 0.2377, 0.7524], ["S", "2a", 0.0962, 0, 0.2144]], "relaxed_in": "r²SCAN+rVV10", "starting_structure": "a calculated one from the Open Quantum Materials Database"}, "ground_state": {"method": "r²SCAN+rVV10", "program": "our DFT code", "energy_above_hull_meV_per_atom": 34, "magnetic_order": "none"}, "notes_on_the_results": {"notes": ["Charges from +2 to 0 were calculated, in a supercell of 48 atoms whose images lie 11.0 Å apart. There, at one mean-value k-point, away from Γ, VASP relaxed six defect structures with PBEsol, and then, with r²SCAN+rVV10, the best at each charge that the defect held. A relaxation stops, often at its first step in the second functional, once it is predicted to gain under 4 meV more in the first or 8 meV in the second, and that gain is counted. One that runs out of steps may have up to 50 meV left. The size correction (after Kumagai and Oba) uses a static permittivity of 12.4 to 13.9 by axis, from our DFT code's perturbation theory with r²SCAN. That functional gives this crystal a direct gap of only 0.28 eV, so the permittivity is a rough one, from a coarse k-mesh that avoids the points of high symmetry.", "Aligned by the mean electrostatic potential, HSE06's valence-band top lies 0.43 eV below r²SCAN+rVV10's, and its conduction-band bottom 0.12 eV above r²SCAN+rVV10's, whose gap is 0.21 eV with the supercell's settings. These values leave out spin–orbit coupling, which narrows the ground state's gap by 0.08 eV. Unless it is said below, a deep level stays put while those edges move, so its depth changes by that edge's shift.", "The defect is neutral at every Fermi level, with no level in the gap.", "At a charge of 0, its 2 nearest Cu (at first 2.27 Å away) move about 0.7 Å outwards, its nearest Ge (at first 2.30 Å away) moves about 0.4 Å inwards, and its nearest Cd (at first 2.58 Å away) moves about 0.6 Å inwards.", "These energies put the crystal 34 meV per atom above its competing phases of other formulas, so it is taken as level with them, which narrows the chemical potentials' range or fixes them.", "No run was made at a negative charge, since the search stops where PBEsol shows no level of the defect's own for more electrons, so such a state isn't ruled out."]}, "run_times": {"this_property": ["Our DFT code, r²SCAN single point, 2 runs (8 atoms): 8 s (48 k-points) and 20 s (200 k-points) on 4 vCPUs (AMD EPYC).", "Our DFT code, r²SCAN single point with band energies (8 atoms, 120 k-points, bands at 172 k-points): 15 s on 16 vCPUs (AMD EPYC).", "Our DFT code, r²SCAN single point with band energies, 2 runs (8 atoms): 13 s (120 k-points, bands at 10 k-points) and 16 s (100 k-points, bands at 4 k-points) on 4 vCPUs.", "Our DFT code, HSE06 single point with band energies, 2 runs (8 atoms, 75 k-points): 62 s (bands at 3 k-points) and 2.4 min (bands at 5 k-points) on 16 vCPUs.", "Our DFT code, HSE06 single point (8 atoms, 75 k-points): 70 s on 16 vCPUs (AMD EPYC).", "Our DFT code, r²SCAN DFPT permittivity and Born charges with their ground state (8 atoms, 45 k-points): 10 min on 4 vCPUs (Intel Xeon 6975P-C).", "Our DFT code, r²SCAN DFPT Γ-point phonons with their ground state (8 atoms, 45 k-points): 47 min on 4 vCPUs (Intel Xeon 6975P-C).", "pydefect, finite-size charge corrections, 3 runs: 2 to 3 s each on 4 vCPUs (AMD EPYC), summing to 7 s.", "Its runs, timed or not, include those on the perfect crystal, and any on an element, but not those behind its hull of competing phases."]}}